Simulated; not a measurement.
{"formula": "Na3Tl3VBr8", "space_group": "R-3m", "property": "magnetic ground state among collinear orders", "method": {"name": "r²SCAN+U+rVV10 (U = 1 eV on V)", "program": "dft", "known_error": "On oxides and halides with a U in our tests, it told rightly whether a magnet has a net moment or is an antiferromagnet in 158 of 184, missed measured ordered moments by 0.3 μB on average, and gave an order to 10 of 11 that really have none. Its competing phases and elements may have used any of our builds. Put on one zero, their energies agreed within 0.13 meV per atom in nine of ten, but about one magnetic run in fifty ended in another state."}, "notes": ["The moments are spins alone, and a site's is that within a sphere whose radius is about 0.4 of its atom's shortest bond.", "The values with spin–orbit coupling rest on a further run, with no atom moved and the spins started along c. All the others leave it out.", "In our tests on five chlorides and bromides, the gap in r²SCAN with a U was up to 1.5 eV too narrow.", "With spin–orbit coupling a gap in r²SCAN+U+rVV10 is usually too narrow, so it needn't be nearer the real one than the gap without."], "caution": "Some of these results are doubtful; see the notes after them.", "structure": {"cell": {"a": 8.411, "c": 23.015}, "sites": [["Na", "9d", 0.5, 0, 0.5], ["Tl", "9e", 0.5, 0, 0], ["V", "3b", 0, 0, 0.5], ["Br", "6c", 0, 0, 0.2378], ["Br", "18h", 0.153, 0.847, 0.566]], "relaxed_in": "r²SCAN+U+rVV10 (U = 1 eV on V)", "starting_structure": "a calculated one from the Alexandria database"}, "values": {"magnetic_order": "ferromagnetic", "kind_of_order_is_decided_in_this_method": false, "net_moment_μB_per_formula_unit": 3.0, "magnetisation_T": 0.074, "site_moments_μB": {"V": 2.62}, "with_spin_orbit": {"sizes_of_spin_moments_μB": {"V": 2.62}, "net_spin_moment_μB_per_formula_unit": 3.0}, "without_it_on_the_same_k_points": {"sizes_of_spin_moments_μB": {"V": 2.62}, "net_spin_moment_μB_per_formula_unit": 3.0}, "list_of_orders": [{"order": "spins opposed in 2/3 of the V–V pairs at 8.41 Å and 2/3 at 9.08 Å", "energy_meV_per_magnetic_atom": -0.2}, {"order": "spins opposed in 2/3 of the V–V pairs at 8.41 Å and 1/3 at 9.08 Å", "energy_meV_per_magnetic_atom": -0.2}, {"order": "spins opposed in none of the V–V pairs at 8.41 Å and all at 9.08 Å", "energy_meV_per_magnetic_atom": -0.1}, {"order": "parallel spins", "energy_meV_per_magnetic_atom": 0}]}, "ground_state": {"method": "r²SCAN+U+rVV10", "program": "dft", "energy_above_hull_meV_per_atom": 42}, "notes_on_the_results": {"notes": ["By their coarse meshes of k-points, the list's energies can be several meV off.", "The magnetic order is undecided, since the lowest states are too close to rank with confidence. One of them has opposed spins and no net moment, and the values are for another. The spins lie 8.4 Å or more apart and hardly couple, so they would be paramagnetic at all but the lowest temperatures.", "No state is clearly lower than this one, of those found from five collinear starts. The list's distances and energies, per V, are from rougher runs with fewer k-points, on the structure relaxed from parallel spins. With the full k-points, and relaxed only where that promised a gain, the best other state lies 0.2 meV per V lower. That is so slight that parallel spins are shown by convention. In the rougher runs, an opposed order at −0.1 meV per V has a gap in r²SCAN+U+rVV10 that is 0.09 eV wider than parallel spins'. The list leaves out the state without moments, which lies at +3128."]}}